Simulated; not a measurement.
{"formula": "RbFeInF6", "space_group": "C2", "property": "effective masses", "method": {"name": "r²SCAN+U without spin–orbit coupling or phonons, as the bare bands' conductivity masses, averaged over each edge's carriers at 300 K", "program": "The DFT code and BoltzTraP2 26.3.1"}, "notes": ["A carrier's mass is the harmonic mean over directions.", "The distance to the next band is the least at one k-point, among the states within 0.1 eV of the edge.", "A density-of-states mass is that of one band with both spins which would hold as many carriers.", "Spin–orbit coupling on its heavy atoms can change the masses markedly.", "The moments are held in their order, which a real crystal may have lost at 300 K. Another order, even of nearly the same energy, can halve or double a heavy mass.", "Values are capped at 50 mₑ. A heavier mass is only rough, and the interpolation's noise can make it far too light.", "These masses can depend strongly on the U, and with the same U two codes differed by a quarter in one of our tests. Real carriers in such a crystal may hop as small polarons, which are left out.", "Coordinates of k are in the reciprocal axes of the conventional cell.", "The remaining notes are on the crystal's structure and ground state.", "The crystal's structure is within 0.1 Å of space group P312.", "In our tests on five chlorides and bromides, the gap in r²SCAN with a U was up to 1.5 eV too narrow. We have tested no fluoride, whose gap may be several eV too narrow.", "r²SCAN+U can choose the wrong magnetic order, or give one to a crystal that really has none.", "With a U, an order of the d orbitals can distort a crystal far more than it really does."], "caution": "Some of these results are doubtful; see the notes after them.", "structure": {"cell": {"a": 5.596, "b": 9.782, "c": 5.957, "beta": 90.05}, "sites": [["Rb", "2a", 0, 0, 0], ["Fe", "2b", 0, 0.6662, 0.5], ["In", "2b", 0, 0.333, 0.5], ["F", "4c", 0.1178, 0.5008, 0.6875], ["F", "4c", 0.1845, 0.8121, 0.6843], ["F", "4c", 0.187, 0.1929, 0.6944]], "relaxed_in": "r²SCAN+U (U = 2.5 eV on Fe)", "starting_structure": "a calculated one from the Alexandria database"}, "values": {"electron_mass_mₑ": 0.65, "electron_masses_by_direction_mₑ": {"along b": 0.6, "along a": 0.6, "along c": 0.76}, "electron_density_of_states_mass_mₑ": 0.41, "effective_density_of_conduction_states_at_300_K_per_cm3": 6.5e+18, "conduction_bottom_at": "Γ", "distance_to_the_next_conduction_band_of_its_spin_eV": 3.94, "distance_to_the_conduction_bottom_of_the_other_spin_eV": 0.13, "hole_mass_mₑ": "over 50", "hole_masses_by_direction_mₑ": {"along a": 50, "along b": "over 50", "along c": "over 50"}, "hole_density_of_states_mass_mₑ": 26, "effective_density_of_valence_states_at_300_K_per_cm3": 3.4e+21, "valence_top_at": "zone-boundary point k = (0.5, 0.5, −0.5)", "distance_to_the_next_valence_band_of_its_spin_eV": "over 3", "distance_to_the_valence_top_of_the_other_spin_eV": 1.95}, "ground_state": {"method": "r²SCAN+U", "program": "dft", "energy_above_hull_meV_per_atom": 36, "magnetic_order": "ferromagnetic", "kind_of_order_is_decided_in_this_method": false}, "notes_on_the_results": {"notes": ["Holes, whose edge lies at the zone-boundary point k = (0.5, 0.5, −0.5): 49.8 mₑ along a, 220 along b and 6700 along c, with a harmonic mean of 120. Their density-of-states mass, that of one band with both spins which would hold as many carriers as all their valleys do, is 26.2 mₑ. At the edge's own wavevector, the next band of its spin lies 4.01 eV lower. Among the states within 0.1 eV of the edge, that vertical distance falls to about 3.93 eV. The other spin's edge lies about 1.95 eV lower.", "The remaining notes are on the crystal's structure and ground state.", "The crystal's relaxation began in space group P312 with 9 atoms in the primitive cell, and didn't keep that symmetry.", "The magnetic order is undecided, since the lowest states are too close to rank with confidence.", "The gap depends on the order: in r²SCAN+U and on the same k-points, another state, with opposed spins and no net moment, has a gap that is 0.07 eV wider."], "on_the_method": {"known_error": "We have no test on magnets or on bands as narrow as its holes', whose masses depend strongly on the functional and the U, and whose real carriers often hop as small polarons."}}, "run_times": {"this_property": ["r²SCAN+U single point with band energies, 6 runs (9 atoms, 240 k-points, spin-polarised): from 19 s (bands at 90 k-points) to 40 s (bands at 1 k-point) on 16 vCPUs, summing to 2.8 min.", "BoltzTraP2, band interpolation and Boltzmann transport (9 atoms, 3 bands, 312 irreducible k-points): 6 s on 4 vCPUs (AMD EPYC).", "Together these used 44 vCPU-minutes."]}}